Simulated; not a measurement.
{"formula": "YB3O6", "space_group": "Ibam", "property": "point defect", "of": {"defect": "Y vacancy"}, "method": {"name": "HSE06 supercell at one k-point, with the atoms held where r²SCAN left them after a search in PBEsol, and corrected for its size", "program": "VASP 6.6.1, with our DFT code for the band gap and the permittivities, and pydefect 0.10.1 for the correction", "known_error": "This sort of defect wasn't checked systematically, but donors' levels deeper than 0.1 eV were 0.3 eV from measured ones on average, and anion vacancies' 0.5 eV; it binds localised holes less deeply than our study in r²SCAN, by up to 2 eV in the widest gaps."}, "notes": ["Charges from +3 to −3 were calculated, in a supercell of 80 atoms whose images lie 9.8 Å apart. There, at one mean-value k-point, away from Γ, VASP relaxed 66 defect structures with PBEsol, and then, with r²SCAN, the best at each charge that the defect held. A relaxation stops, often at its first step in the second functional, once it is predicted to gain under 4 meV more in the first or 8 meV in the second, and that gain is counted. One that runs out of steps may have up to 50 meV left. The size correction (after Kumagai and Oba) uses a static permittivity of 7.4 to 8.9 by axis.", "Only the nearest neighbours are listed, so longer bonds may be left out.", "The remaining notes are on the crystal's structure and ground state.", "The gap in r²SCAN is typically 20 to 30% too narrow, by our tests."], "caution": "Some of these results are doubtful; see the notes after them.", "values": {"host_band_gap_eV": 6.93, "stable_charges": [1, -2, -3], "further_charges_may_be_stable": true, "transition_levels": [{"charges": "+1/-2", "above_valence_band_eV": 1.86, "below_conduction_band_eV": 5.07}, {"charges": "-2/-3", "above_valence_band_eV": 2.06, "below_conduction_band_eV": 4.87}]}, "structure": {"cell": {"a": 6.062, "b": 8.327, "c": 7.759}, "sites": [["Y", "4a", 0, 0, 0.25], ["B", "4b", 0.5, 0, 0.25], ["B", "8j", 0.1199, 0.3142, 0], ["O", "8j", 0.0664, 0.1588, 0], ["O", "16k", 0.1529, 0.3997, 0.1519]], "relaxed_in": "r²SCAN", "starting_structure": "a calculated one from the Materials Project"}, "ground_state": {"method": "r²SCAN", "program": "our DFT code", "energy_above_hull_meV_per_atom": 0, "magnetic_order": "none"}, "notes_on_the_results": {"notes": ["VASP then ran HSE06 on seven of the defect's structures and on the perfect cell, with the atoms held. Those are the states that were stable in r²SCAN or might become so, and the hybrid hasn't tested any other charge. The valence-band top is the perfect cell's highest level, moved by r²SCAN's step from its k-point to the true top, and the gap of 6.9 eV is HSE06's by our DFT code.", "As the Fermi level rises through the gap, the defect's charge goes from +1 to −2, then −3. (+1/−2) lies 1.86 eV above the valence-band top and 5.07 eV below the conduction-band bottom. It takes more than one electron at once (negative U), and there the charge 0 lies 0.27 eV higher and −1 lies 0.00 eV higher. (−2/−3) lies 2.06 eV above the valence-band top and 4.87 eV below the conduction-band bottom.", "Counting from the valence-band top, the study from r²SCAN's energies, in the same gap, has (+1/−2) unsettled at 1.53 eV; (−2/−3) at 2.84 eV. That study's energy at a charge of −2 isn't plain r²SCAN's, whose self-interaction tends to spread a carrier. The trapped hole's energy is taken from its orbital, as calculated in the same structure without that carrier.", "At a charge of −3, its 8 nearest O (at first 2.39 Å away) move about 0.2 Å outwards. At a charge of −2, with one unpaired electron and 69% of the atoms' spin on one O, its 8 nearest O (at first 2.39 Å away) move about 0.2 Å outwards. At a charge of +1, one O atom nearby moves 1.5 Å towards the site, and then has 2 O at 1.43 to 1.47 Å, while 3 other O atoms move 0.8 to 0.9 Å.", "At a charge of 0, HSE06 leaves a force of 1.3 eV/Å, net of any in the perfect cell, on an atom of a localised state that misses being stable by 0.27 eV, so that state might gain up to some tenths of an eV by relaxing. With self-interaction taken out, the study in r²SCAN traps a hole 2.84 eV from the valence-band top, at a charge of −2. Methods can differ by half an eV or more on such a carrier, even on one structure.", "At a charge of +3, +1 and −1 at least one starting structure didn't settle, or rearranged the whole cell, and is left out. At a charge of −1 or above, the vacancy's holes can bond the anions around it in many ways. So further starting structures brought those anions together, or moved one towards the empty site. The most promising new structures, if any, were also relaxed in r²SCAN, and count where it finds them clearly lower. A still lower one isn't ruled out.", "HSE06 often makes so wide a gap too narrow, by a few tenths of an eV or, in the widest, by over 2 eV, so levels may lie further from one edge or both than is given, and one just inside the true gap may be missed.", "Another form of this crystal is 1 meV per atom lower, so this one may be unstable to a distortion that this supercell can't hold.", "The remaining notes are on the crystal's structure and ground state.", "The crystal's relaxation began in space group C2/c with 20 atoms in the primitive cell, and ended within 0.03 Å of the higher symmetry of space group Ibam."]}, "run_times": {"this_property": ["Our DFT code, r²SCAN single point (20 atoms, 45 k-points): 13 s on 4 vCPUs (Intel Xeon).", "Our DFT code, r²SCAN single point (20 atoms, 6×6×6 k-mesh): 7 s on 16 vCPUs (AMD EPYC).", "Our DFT code, HSE06 single point with band energies (20 atoms, 3×3×3 k-mesh, bands at 1 k-point): 21 s on 16 vCPUs (AMD EPYC).", "Our DFT code, r²SCAN single point with band energies (20 atoms, 100 k-points, bands at 4 k-points): 10 s on 4 vCPUs (Intel Xeon).", "Our DFT code, r²SCAN DFPT Γ-point phonons, permittivity and Born charges with their ground state (20 atoms, 45 k-points, further k-points of its own for the field's response): 19 s on 16 vCPUs (AMD EPYC).", "pydefect, finite-size charge corrections, 84 runs: 2 to 10 s each on 4 vCPUs, summing to 3.5 min.", "Its runs, timed or not, include those on the perfect crystal, and the semilocal search for the defect's structures."]}}